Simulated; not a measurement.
{"formula": "CsPbTaO4", "space_group": "P2_1/m", "property": "orbital make-up of the electronic states", "method": {"name": "r²SCAN+rVV10, with Löwdin's projections of the states", "program": "our DFT code", "known_error": "In our tests on 61 crystals, our DFT code and VASP agreed within 0.05 eV on a centre and 1 point on a share nine times in ten, but another choice of orbitals often changes a share by 10 to 60% of itself, and typically moves a centre by 0.1 eV, or by 0.3 for an early metal's d and 0.7 for a metal's p."}, "notes": ["Our DFT code projects the states on free atoms' orbitals, made orthogonal by Löwdin's method, and our own script averages over energy, so counts and shares are approximate.", "A shell's centre is the mean energy of the middle 80% of its filled states, over all its element's atoms, and its marks are the means around their 10% and 90% points. Its count includes its share of the bonds, so a formally empty shell has one too.", "What a shell has below the lowest energy that is counted, as in the 2s bands of N, O and F, is left out, so its count can be short.", "Energies are from the valence-band top, and states are counted down to −12 eV, or −17 for Cs 5p and Pb 6s. A shell may have gaps between its marks, so its centre is a mean and needn't be a level. Weight in a distant band can pull a mark far out, and the centre too.", "The shares of the highest filled and the lowest empty state are means over any states that are degenerate with them. Those within 0.3 eV can differ, since a flatter band nearby can outweigh that state.", "The rest of the states lies in shells that aren't named, such as most elements' outer s, or in no orbital, as between the atoms. Most metals' empty p shells aren't projected on, so their neighbours' counts and shares take in part of that weight.", "The empty d shell of Cs isn't projected on, so the other atoms' shares take in part of that weight.", "These states are calculated without spin–orbit coupling, which would split Cs 5p, Pb 6p and Ta 5d.", "The remaining notes are on the crystal's structure and ground state.", "In a wide-gap oxide of Ti, V, Nb, Ta, Mo or W, the gap in r²SCAN+rVV10 is typically 0 to 15% below the measured edge of absorption, by our tests.", "With spin–orbit coupling a gap in r²SCAN+rVV10 is usually too narrow, so it needn't be nearer the real one than the gap without."], "caution": "The crystal's structure or ground state is in some doubt; see the notes after the results.", "structure": {"cell": {"a": 5.807, "b": 6.291, "c": 8.853, "beta": 116.41}, "sites": [["Cs", "2e", 0.0958, 0.25, 0.4115], ["Pb", "2e", 0.3759, 0.25, 0.0729], ["Ta", "2e", 0.7484, 0.25, 0.7968], ["O", "2e", 0.9641, 0.25, 0.7007], ["O", "2e", 0.9595, 0.25, 0.0297], ["O", "4f", 0.4543, 0.5033, 0.2667]], "relaxed_in": "r²SCAN+rVV10", "starting_structure": "a calculated one from the Alexandria database"}, "values": {"filled_shells": {"Cs 5p": {"electrons_per_atom": 5.9, "centre_eV": -6.28, "lower_mark_eV": -6.7, "upper_mark_eV": -5.3}, "Pb 6s": {"electrons_per_atom": 1.7, "centre_eV": -5.28, "lower_mark_eV": -7.1, "upper_mark_eV": -0.4}, "Pb 6p": {"electrons_per_atom": 1.1, "centre_eV": -2.5, "lower_mark_eV": -4.2, "upper_mark_eV": -0.7}, "Ta 5d": {"electrons_per_atom": 2.5, "centre_eV": -2.77, "lower_mark_eV": -4.4, "upper_mark_eV": -1.7}, "O 2p": {"electrons_per_atom": 4.9, "centre_eV": -1.8, "lower_mark_eV": -3.7, "upper_mark_eV": -0.6}}, "shares_within_0.3_eV_of_the_valence_band_top_percent": {"O 2p": 72, "Pb 6s": 17, "Pb 6p": 6, "Ta 5d": 2, "the rest": 4}, "shares_within_0.3_eV_of_the_conduction_band_bottom_percent": {"Pb 6p": 66, "O 2p": 11, "Ta 5d": 5, "Pb 6s": 1, "the rest": 17}, "shares_of_the_highest_filled_state_percent": {"O 2p": 62, "Pb 6s": 24, "Pb 6p": 9, "Ta 5d": 1, "the rest": 4}, "shares_of_the_lowest_empty_state_percent": {"Pb 6p": 62, "O 2p": 10, "Ta 5d": 5, "Pb 6s": 1, "the rest": 22}}, "ground_state": {"method": "r²SCAN+rVV10", "program": "our DFT code", "energy_above_hull_meV_per_atom": 126, "magnetic_order": "none"}, "notes_on_the_results": {"notes": ["The highest energy at which Cs 5p holds most of the states is −5.81 eV, and the next band begins 1.90 eV above that.", "The remaining notes are on the crystal's structure and ground state.", "The crystal's relaxation moved far from the starting structure."]}, "run_times": {"this_property": ["Our DFT code, r²SCAN+rVV10 single point with density of states (14 atoms, 80 k-points, 630-point k-mesh for the density of states): 59 s on 16 vCPUs (Intel Xeon)."]}}